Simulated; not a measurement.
{"material": "amorphous SiO₂/largely crystalline HfO₂ with an oxide layer of B, at 3.6×10¹⁴ cations/cm²", "family": "thinner and thicker dipole layers between amorphous silica and largely crystalline hafnia", "design": {"dopant": "B", "codopant": null, "share": 50, "cations": 4}, "added_cations_1e14_per_cm2": {"B": 3.63}, "method": "Learned potentials made this structure. NEP89 quenched the two films, and PET-MAD relaxed them, and then, with every mass set to 25 u, melted the middle of the stack at 5000 K, held it at 3200 K for 4.5 ps, cooled it to 1400 K in 9 ps and then to 100 K, and relaxed it. r²SCAN at 500 eV (PAW, Γ point, dipole correction) then relaxed it for up to 12 steps, towards 0.12 eV/Å. Atoms tagged 0 stayed where the potentials put them, and those tagged 2 moved as one body. The undoped stacks' and crystalline oxides' values were calculated beforehand in the DFT code, with the same PAW files. A threshold shift is the vacuum step of a blank, which is the same stack with a layer of HfO₂, less this stack's. The blank's layer has as many cations as this one. What HSE06 adds to the blank is taken from a blank with eight. No cell was tested for whether bonds still join the silica to the hafnia.", "check_against_measurements": "At this dose the method failed its check. With La, Al and Y, mean shifts from the blank were 0.165 V off, where predicting no shift gives 0.166, though the three came out in the measured order. From the stack with no layer, which wasn't the check's zero, they were 0.05 V off. The measured values were interpolated or scaled from other doses, and the other elements and quantities are unchecked at this one. No measured shift was compared for B.", "limits": "There is no silicon channel, gate metal or fixed charge, and the layer was put at the interface by hand. The potentials have no explicit long-range electrostatics. PET-MAD's energies favour large dipoles more than r²SCAN's do, so it probably exaggerates differences between layers. The slab's free faces can set its gap. The melt's height is fixed by an assumed volume for each oxide, which the added thickness mostly repeats.", "note": "This is one small glass. Its step scatters from glass to glass by 0.6 to 1.2 V, depending on the layer, so only the mean of many is a prediction. A state's shares are as the DFT code divides it among the atoms, and another division would give other shares.", "zero_of_the_shifts": "The blank only adds HfO₂ to HfO₂, which should shift nothing, yet its vacuum step lies 0.21 ± 0.05 V from that of the stack with no layer, for an unknown cause. So the zero of these shifts is unsure by about that much, and those from the blank were mostly more negative than the measured ones. This layer's mean shift is negative from the blank and positive from the stack with no layer, so the calculation doesn't show which way it moves a threshold.", "threshold_shift_of_all_cells_V": {"mean": -0.098, "standard_error": 0.08, "cells": 127, "mean_from_the_stack_with_no_layer": 0.111}, "r2SCAN": {"vacuum_step_hafnia_less_silica_eV": 0.668, "slab_gap_eV": 3.576, "highest_filled_state_shares": {"O": 0.95, "Si": 0.0, "Hf": 0.05, "B": 0.0}, "lowest_empty_state_shares": {"O": 0.7, "Si": 0.29, "Hf": 0.01, "B": 0.0}, "threshold_shift_V": -1.655, "largest_force_left_eV_per_angstrom": 0.084, "dopants": {"B": {"effective_coordination_number": 2.89, "oxygen_bond_angstrom": 1.368, "share_of_its_oxygens_on_Si": 0.0, "share_of_its_oxygens_on_Hf": 1.0}}, "Si_O_Si_bridges": 44, "oxygens_on_one_Si": 7, "O_O_bonds": 0}, "structure_from_the_learned_potentials": {"cell_angstrom": [10.5, 10.5, 28.0], "elements": "O O O O O O Si O O O O Si O Si O O O O O O Si Si O O O Si O O Si Si O O Si O O O Si Si O O O Si O Si O Si O O O O O Si Si Si O O Si Si O Si O Si O Si O O O Si O O O Si O O O Hf O O O Hf Hf Hf O O O Hf Hf O O O O O O O O O O O Hf O O Hf O Hf O Hf O O Hf Hf O O Hf O O Hf Hf Hf O O O O O Hf Hf Hf O O O O O O Hf O O O Hf Hf O O Hf Hf O O B B O B O O B O O O", "tags": "1000110101101101010001000110101111010011010010111001100011011011001000101211222212112122121222211111122121122121211221122221211112122112111222121111111111", "positions_angstrom": [[9.915, 4.848, 13.582], [0.661, 9.747, 8.434], [6.392, 0.08, 6.17], [7.056, 6.276, 8.059], [9.362, 0.915, 11.956], [6.661, 4.392, 9.952], [3.548, 4.322, 8.681], [1.328, 8.475, 13.429], [1.014, 5.761, 5.812], [1.698, 9.279, 10.914], [5.177, 8.922, 10.858], [2.032, 4.522, 6.11], [5.612, 7.777, 13.369], [6.584, 9.353, 10.215], [0.21, 8.219, 6.316], [8.675, 2.005, 9.669], [8.786, 9.761, 7.159], [3.434, 5.307, 9.954], [6.623, 9.384, 8.584], [3.448, 2.837, 9.329], [7.683, 5.137, 8.99], [4.579, 8.292, 12.248], [4.848, 4.446, 7.712], [6.923, 8.059, 6.234], [3.56, 4.6, 5.459], [0.026, 5.975, 9.782], [5.304, 3.916, 12.325], [0.083, 6.417, 8.223], [1.546, 10.314, 9.687], [8.781, 2.547, 8.184], [7.542, 8.17, 10.78], [1.886, 5.16, 12.32], [2.038, 9.554, 12.496], [3.597, 7.076, 11.81], [0.452, 0.403, 6.056], [0.594, 2.857, 12.436], [10.4, 6.648, 6.613], [6.131, 1.59, 6.737], [10.426, 4.649, 10.751], [9.444, 7.277, 12.26], [1.228, 3.154, 5.662], [0.422, 4.439, 12.352], [7.602, 1.926, 7.296], [0.953, 1.858, 6.623], [1.301, 6.749, 10.37], [5.069, 4.354, 6.105], [8.769, 6.144, 9.935], [3.613, 9.476, 12.805], [7.543, 2.805, 11.816], [2.431, 1.623, 7.232], [10.278, 2.245, 7.677], [0.428, 1.374, 11.88], [8.119, 1.48, 11.084], [3.51, 1.493, 8.424], [5.62, 2.829, 5.785], [5.017, 1.381, 7.89], [9.312, 5.594, 14.975], [6.679, 4.178, 11.596], [8.871, 6.285, 6.126], [2.589, 6.051, 11.14], [0.88, 1.163, 10.323], [7.275, 6.494, 6.468], [7.334, 5.631, 12.022], [8.177, 6.86, 11.418], [2.263, 4.556, 7.722], [8.531, 4.134, 8.052], [7.056, 0.292, 10.815], [10.399, 9.663, 6.989], [6.222, 5.468, 5.713], [3.064, 0.186, 9.234], [8.33, 0.825, 16.052], [7.186, 9.444, 7.049], [5.553, 10.308, 17.671], [4.142, 10.214, 22.529], [1.188, 4.186, 18.261], [6.743, 9.066, 18.596], [9.378, 2.568, 20.528], [7.638, 7.774, 22.484], [7.644, 10.217, 22.532], [5.889, 3.815, 22.112], [5.851, 5.44, 18.162], [7.641, 1.157, 21.006], [7.517, 1.144, 18.9], [8.997, 9.603, 14.583], [4.14, 2.522, 22.479], [9.604, 0.668, 17.977], [4.144, 6.402, 21.006], [9.391, 0.038, 20.718], [2.299, 1.718, 16.638], [4.138, 4.965, 22.537], [2.858, 10.069, 16.065], [2.384, 2.561, 20.526], [0.644, 4.961, 22.541], [9.386, 7.815, 20.526], [5.893, 0.039, 20.714], [10.453, 6.706, 15.292], [4.37, 8.451, 15.754], [2.387, 7.96, 17.149], [2.256, 6.191, 18.092], [7.767, 5.775, 18.905], [0.344, 6.337, 18.83], [5.894, 9.067, 22.104], [5.887, 2.565, 20.523], [4.981, 0.071, 15.692], [7.639, 4.966, 22.541], [9.632, 4.679, 18.453], [9.394, 2.702, 17.662], [0.634, 2.519, 22.482], [9.388, 3.816, 22.116], [5.691, 2.009, 18.354], [5.893, 5.286, 20.722], [0.528, 0.061, 16.613], [7.641, 6.405, 21.011], [9.09, 4.699, 16.305], [6.398, 7.482, 17.407], [2.395, 9.064, 22.104], [0.645, 6.399, 21.009], [5.407, 2.942, 14.111], [4.137, 6.317, 18.888], [2.4, 7.811, 20.519], [7.634, 2.523, 22.484], [4.148, 7.772, 22.477], [9.392, 5.289, 20.729], [10.037, 8.088, 13.995], [4.141, 1.153, 21.004], [6.177, 7.394, 15.303], [7.991, 6.574, 14.723], [6.792, 9.53, 15.383], [0.771, 1.27, 18.944], [0.65, 7.77, 22.476], [4.344, 3.7, 18.246], [2.393, 5.283, 20.719], [9.392, 9.068, 22.109], [5.25, 5.642, 16.072], [6.855, 3.698, 17.756], [0.642, 10.21, 22.535], [7.864, 2.835, 16.275], [2.446, 2.62, 18.406], [2.862, 5.408, 16.392], [2.389, 0.035, 20.715], [0.64, 1.151, 21.009], [2.39, 3.815, 22.112], [3.98, 3.968, 14.922], [5.894, 7.814, 20.519], [8.055, 10.163, 15.361], [3.978, 4.986, 15.794], [7.26, 3.491, 14.53], [3.136, 8.694, 16.355], [8.548, 9.402, 18.092], [3.951, 1.267, 18.966], [1.788, 0.473, 16.471], [1.377, 0.492, 12.837], [5.807, 1.936, 16.241], [4.985, 1.042, 13.982]]}, "structure_after_r2SCAN": {"cell_angstrom": [10.5, 10.5, 28.0], "elements": "O O O O O O Si O O O O Si O Si O O O O O O Si Si O O O Si O O Si Si O O Si O O O Si Si O O O Si O Si O Si O O O O O Si Si Si O O Si Si O Si O Si O Si O O O Si O O O Si O O O Hf O O O Hf Hf Hf O O O Hf Hf O O O O O O O O O O O Hf O O Hf O Hf O Hf O O Hf Hf O O Hf O O Hf Hf Hf O O O O O Hf Hf Hf O O O O O O Hf O O O Hf Hf O O Hf Hf O O B B O B O O B O O O", "tags": "1000110101101101010001000110101111010011010010111001100011011011001000101211222212112122121222211111122121122121211221122221211112122112111222121111111111", "positions_angstrom": [[9.888, 4.826, 13.444], [0.661, 9.747, 8.434], [6.392, 0.08, 6.17], [7.056, 6.276, 8.059], [9.357, 0.941, 11.954], [6.647, 4.391, 9.917], [3.548, 4.322, 8.681], [1.331, 8.4, 13.375], [1.014, 5.761, 5.812], [1.694, 9.25, 10.89], [5.135, 8.941, 10.761], [2.032, 4.522, 6.11], [5.678, 7.758, 13.172], [6.579, 9.343, 10.207], [0.21, 8.219, 6.316], [8.682, 1.981, 9.655], [8.786, 9.761, 7.159], [3.447, 5.327, 9.922], [6.623, 9.384, 8.584], [3.448, 2.837, 9.329], [7.683, 5.137, 8.99], [4.573, 8.29, 12.152], [4.848, 4.446, 7.712], [6.923, 8.059, 6.234], [3.56, 4.6, 5.459], [0.023, 5.953, 9.773], [5.246, 3.977, 12.197], [0.083, 6.417, 8.223], [1.55, 10.304, 9.688], [8.781, 2.547, 8.184], [7.523, 8.141, 10.738], [1.902, 5.13, 12.273], [2.029, 9.505, 12.477], [3.577, 7.083, 11.757], [0.452, 0.403, 6.056], [0.651, 2.827, 12.417], [10.4, 6.648, 6.613], [6.131, 1.59, 6.737], [10.464, 4.589, 10.676], [9.497, 7.291, 12.168], [1.228, 3.154, 5.662], [0.449, 4.398, 12.284], [7.602, 1.926, 7.296], [0.953, 1.858, 6.623], [1.292, 6.733, 10.354], [5.069, 4.354, 6.105], [8.781, 6.123, 9.921], [3.61, 9.448, 12.764], [7.495, 2.791, 11.76], [2.431, 1.623, 7.232], [10.278, 2.245, 7.677], [0.432, 1.347, 11.884], [8.112, 1.471, 11.072], [3.51, 1.493, 8.424], [5.62, 2.829, 5.785], [5.017, 1.381, 7.89], [9.3, 5.584, 14.826], [6.666, 4.187, 11.559], [8.871, 6.285, 6.126], [2.586, 6.042, 11.111], [0.878, 1.142, 10.324], [7.275, 6.494, 6.468], [7.368, 5.61, 11.987], [8.184, 6.862, 11.406], [2.263, 4.556, 7.722], [8.531, 4.134, 8.052], [7.07, 0.266, 10.812], [10.399, 9.663, 6.989], [6.222, 5.468, 5.713], [3.064, 0.186, 9.234], [8.282, 0.828, 15.715], [7.186, 9.444, 7.049], [5.486, 10.282, 17.323], [4.098, 10.175, 22.192], [1.153, 4.142, 17.93], [6.741, 9.157, 18.303], [9.334, 2.528, 20.19], [7.594, 7.734, 22.146], [7.6, 10.177, 22.194], [5.845, 3.776, 21.774], [5.811, 5.402, 17.896], [7.597, 1.117, 20.669], [7.449, 0.988, 18.56], [8.912, 9.594, 14.263], [4.096, 2.482, 22.141], [9.585, 0.598, 17.612], [4.1, 6.362, 20.668], [9.347, -0.002, 20.38], [2.239, 1.66, 16.292], [4.095, 4.925, 22.2], [2.804, 10.02, 15.681], [2.34, 2.522, 20.189], [0.6, 4.922, 22.204], [9.342, 7.776, 20.189], [5.849, -0.001, 20.377], [10.474, 6.637, 15.206], [4.334, 8.396, 15.481], [2.334, 7.987, 16.88], [2.202, 6.204, 17.797], [7.729, 5.714, 18.586], [0.282, 6.29, 18.517], [5.85, 9.027, 21.766], [5.843, 2.525, 20.186], [4.919, 0.041, 15.347], [7.595, 4.926, 22.204], [9.603, 4.615, 18.215], [9.35, 2.624, 17.37], [0.59, 2.48, 22.145], [9.344, 3.776, 21.779], [5.623, 1.961, 18.032], [5.849, 5.246, 20.384], [0.478, -0.014, 16.212], [7.597, 6.365, 20.674], [9.017, 4.662, 16.106], [6.358, 7.49, 17.174], [2.351, 9.024, 21.767], [0.601, 6.359, 20.672], [5.352, 2.934, 13.944], [4.086, 6.268, 18.563], [2.356, 7.771, 20.182], [7.59, 2.483, 22.147], [4.104, 7.732, 22.14], [9.349, 5.249, 20.392], [10.027, 8.064, 13.955], [4.097, 1.113, 20.667], [6.158, 7.376, 15.136], [8.047, 6.634, 14.549], [6.728, 9.536, 15.08], [0.742, 1.198, 18.592], [0.606, 7.73, 22.139], [4.281, 3.645, 17.9], [2.349, 5.244, 20.382], [9.348, 9.028, 21.772], [5.224, 5.608, 15.792], [6.796, 3.634, 17.488], [0.598, 10.171, 22.198], [7.828, 2.823, 16.009], [2.392, 2.571, 18.066], [2.82, 5.481, 16.09], [2.345, -0.004, 20.378], [0.596, 1.112, 20.671], [2.346, 3.775, 21.774], [3.888, 3.909, 14.742], [5.85, 7.774, 20.182], [7.982, 10.164, 15.049], [3.926, 4.981, 15.547], [7.196, 3.569, 14.309], [3.095, 8.668, 16.051], [8.52, 9.335, 17.634], [3.894, 1.214, 18.629], [1.74, 0.419, 16.093], [1.365, 0.439, 12.832], [5.759, 1.902, 15.921], [4.981, 1.039, 13.657]]}, "run_times": ["melt and quench of 2 cells with the learned potential PET-MAD, 64 runs (154 atoms): 2,157 to 5,452 s each on 4 vCPUs (AMD EPYC, Intel Xeon).", "r²SCAN relaxation, 128 runs (154 atoms): 102 to 802 s each on 16 vCPUs (AMD EPYC, Intel Xeon).", "HSE06 single point, 4 runs (154 atoms): 323 to 417 s each on 16 vCPUs (AMD EPYC)."]}